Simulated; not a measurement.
{"formula": "ScRh", "space_group": "Pm-3m", "property": "pair of antisites", "of": {"defect": "Rh and Sc on each other's sites", "charge": 0}, "method": {"name": "r²SCAN supercell, relaxed in a fixed cell", "program": "dft", "known_error": "It wasn't checked against measurement; in our tests larger cells changed it by up to 0.52 eV, and may change it by more where the two atoms aren't neighbours or leave their sites."}, "notes": ["Two nearby atoms of unlike elements, from among Rh and Sc, were exchanged in a supercell of 54 atoms that repeats every 9.6 Å, and all atoms were relaxed in the fixed cell."], "structure": {"cell": {"a": 3.21}, "sites": [["Sc", "1a", 0, 0, 0], ["Rh", "1b", 0.5, 0.5, 0.5]], "relaxed_in": "r²SCAN", "starting_structure": "a measured one from the Crystallography Open Database"}, "values": {"energy_to_exchange_two_nearby_atoms_eV": 4.06}, "ground_state": {"method": "r²SCAN", "program": "dft", "energy_above_hull_meV_per_atom": 0, "magnetic_order": "none"}, "notes_on_the_results": {"notes": ["The pair is Rh–Sc (2.78 Å), whose exchange takes 4.06 eV.", "The mean distance to the atoms that were nearest to each site goes from 2.78 to 2.90 Å with Sc on Rh's site (1 Rh and 7 Sc, which end at 2.39 to 3.21 Å) and from 2.78 to 2.78 Å with Rh on Sc's site (1 Sc and 7 Rh, which end at 2.39 to 2.86 Å). Those atoms are each site's nearest before the swap, and needn't be so afterwards.", "A learned potential (PET-OMat) gave DFT its first guess, and found no other low minimum by pushing the atoms around this pair, leaving aside any in which it goes back."]}, "run_times": {"this_property": ["The learned potential PET-OMat, relaxations of a supercell with an antisite pair (54 atoms, 1 defect position): 26 s on 16 vCPUs (AMD EPYC).", "r²SCAN relaxation in a fixed cell, 2 runs (54 atoms, 3×3×3 k-mesh): 27 s (5 steps) and 31 s (4 steps) on 16 vCPUs (AMD EPYC).", "r²SCAN single point, 3 runs (54 atoms): from 57 s (3×3×3 k-mesh, spin-polarised) to 86 s (256 k-points) on 16 vCPUs, summing to 3.5 min.", "r²SCAN single point, 2 runs (2 atoms): 6 s (6,912 k-points) and 10 s (9×9×9 k-mesh) on 4 vCPUs.", "Together these used 79 vCPU-minutes.", "Its runs, timed or not, include those on the perfect crystal."]}}